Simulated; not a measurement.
{"formula": "Zn2SeS", "space_group": "R3m", "property": "point defect", "of": {"defect": "Se vacancy"}, "method": {"name": "DD-RSH-CAM supercell at one k-point, with the atoms held where r²SCAN left them after a search in PBEsol, and corrected for its size", "program": "VASP 6.6.1, with our DFT code for the band gap and the permittivities, and pydefect 0.10.1 for the correction", "known_error": "Seven anion vacancies' levels were 0.2 eV from measured ones on average."}, "notes": ["Charges from +2 to −4 were calculated, in a supercell of 48 atoms whose images lie 10.3 Å apart. There, at one mean-value k-point, away from Γ, VASP relaxed 19 defect structures with PBEsol, and then, with r²SCAN, the best at each charge that the defect held. A relaxation stops, often at its first step in the second functional, once it is predicted to gain under 4 meV more in the first or 8 meV in the second, and that gain is counted. One that runs out of steps may have up to 50 meV left. The size correction (after Kumagai and Oba) uses a static permittivity of 9.0 to 9.1 by axis.", "Only the nearest neighbours are listed, so longer bonds may be left out.", "The remaining notes are on the crystal's structure and ground state.", "The gap in r²SCAN is typically 20 to 30% too narrow, by our tests."], "caution": "Some of these results are doubtful; see the notes after them.", "values": {"host_band_gap_eV": 3.23, "stable_charges": [2, 0, -2], "transition_levels": [{"charges": "+2/0", "above_valence_band_eV": 1.57, "below_conduction_band_eV": 1.67}, {"charges": "0/-2", "above_valence_band_eV": 3.02, "below_conduction_band_eV": 0.21}]}, "structure": {"cell": {"a": 3.908, "c": 19.163}, "sites": [["Zn", "3a", 0, 0, 0], ["Zn", "3a", 0, 0, 0.4926], ["Se", "3a", 0, 0, 0.6207], ["S", "3a", 0, 0, 0.1216]], "relaxed_in": "r²SCAN", "starting_structure": "a calculated one from the Materials Project"}, "ground_state": {"method": "r²SCAN", "program": "our DFT code", "energy_above_hull_meV_per_atom": 13, "magnetic_order": "none"}, "notes_on_the_results": {"notes": ["VASP then ran DD-RSH-CAM on five of the defect's structures and on the perfect cell, with the atoms held. Those are the states that were stable in r²SCAN or might become so, and the hybrid hasn't tested any other charge. The valence-band top is the perfect cell's highest level, moved by r²SCAN's step from its k-point to the true top, and the gap of 3.2 eV is DD-RSH-CAM's by our DFT code. DD-RSH-CAM's share of exact exchange falls from 100% at short range to 17% at long range, which is the inverse of the crystal's electronic permittivity, and is half way between at 0.4 Å.", "As the Fermi level rises through the gap, the defect's charge goes from +2 to 0, then −2. (+2/0) lies 1.57 eV above the valence-band top and 1.67 eV below the conduction-band bottom. It takes more than one electron at once (negative U), and there the charge +1 lies 0.42 eV higher. (0/−2) lies 3.02 eV above the valence-band top and 0.21 eV below the conduction-band bottom. It takes more than one electron at once (negative U), and there the charge −1 lies 0.20 eV higher.", "Counting from the valence-band top, the study from r²SCAN's energies, in HSE06's gap of 2.6 eV, has (+2/0) at 1.21 eV; (0/−2) at 2.41 eV. That puts (+2/0) 1.41 eV and (0/−2) 0.20 eV below HSE06's conduction-band bottom.", "At a charge of +2, its 4 nearest Zn (at first 2.42 to 2.45 Å away) move about 0.5 Å outwards. At a charge of 0, its 4 nearest Zn (at first 2.42 to 2.45 Å away) move by up to 0.5 Å outwards and 0.6 Å inwards. At a charge of −2, one Zn atom nearby moves 1.0 Å towards the site, and then has 1 Zn at 2.43 Å and 2 Se at 2.56 to 2.60 Å, while 3 other Zn atoms move 0.6 to 0.8 Å.", "That near the conduction-band bottom, and at so high a charge, (0/−2) may not lie in the gap at all, given the error of the correction for the cell's size.", "Another form of this crystal is 3 meV per atom lower, so this one may be unstable to a distortion that this supercell can't hold."]}, "run_times": {"this_property": ["Our DFT code, r²SCAN DFPT permittivity and Born charges with their ground state (4 atoms, 196 k-points, further k-points of its own for the field's response): 28 s on 4 vCPUs (AMD EPYC).", "Our DFT code, RPA@r²SCAN dielectric matrix at one q-point with its ground state (4 atoms, 4 k-points, 758 empty bands, 150 eV screening cutoff): 7 s on 4 vCPUs (AMD EPYC).", "Our DFT code, DD-RSH-CAM single point (4 atoms, 108 k-points): 15 s on 16 vCPUs (AMD EPYC).", "Our DFT code, r²SCAN single point (4 atoms, 108 k-points): 5 s on 4 vCPUs (AMD EPYC).", "Our DFT code, HSE06 single point (4 atoms, 108 k-points): 12 s on 16 vCPUs (AMD EPYC).", "Our DFT code, r²SCAN single point with band energies (4 atoms, 256 k-points, bands at 4 k-points): 6 s on 4 vCPUs (AMD EPYC).", "Our DFT code, r²SCAN DFPT Γ-point phonons, permittivity and Born charges with their ground state (4 atoms, 196 k-points, further k-points of its own for the field's response): 41 s on 4 vCPUs (AMD EPYC).", "pydefect, finite-size charge corrections, 26 runs: 2 to 3 s each on 4 vCPUs (AMD EPYC), summing to 56 s.", "Its runs, timed or not, include those on the perfect crystal, and the semilocal search for the defect's structures."]}}